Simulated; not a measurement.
{"formula": "Sr6Au5", "space_group": "Immm", "property": "Bader charges", "method": {"name": "r²SCAN, with Bader's analysis of the density", "program": "our DFT code", "known_error": "In our tests on over 100 crystals, our DFT code's and VASP's mean charges of an element differed by 0.01 e in the median, and by about 0.3 e at most, in perchlorates, where our DFT code's match a calculation with all the electrons."}, "notes": ["Sites are numbered by element in the order of the structure's list, and are given only where an element's atoms differ by 0.05 e or more.", "A Bader charge is not an oxidation state: in a salt it's usually smaller, and in an alloy it also counts how the atoms share the space.", "Our own script averages the atoms' charges, and gives any maximum of the density on a bond between two like atoms of a non-metal or metalloid to those atoms.", "Electrons between the atoms, as in an electride, count as an atom's unless the density has a maximum there.", "The values leave out spin–orbit coupling."], "values": {"mean_charges_e": {"Sr": 1.31, "Au": -1.57}, "charges_of_unlike_sites_e": {"Au1": -1.72, "Au2": -1.42, "Au3": -1.64}, "mean_basin_volumes_Å3": {"Sr": 21.5, "Au": 40.5}}, "structure": {"cell": {"a": 5.365, "b": 7.631, "c": 16.172}, "sites": [["Sr", "4g", 0, 0.2449, 0], ["Sr", "8l", 0, 0.2527, 0.3316], ["Au", "2b", 0, 0.5, 0.5], ["Au", "4i", 0, 0, 0.1671], ["Au", "4j", 0.5, 0, 0.3372]], "relaxed_in": "r²SCAN", "starting_structure": "a calculated one from the Alexandria database"}, "ground_state": {"method": "r²SCAN", "program": "our DFT code", "energy_above_hull_meV_per_atom": 62, "magnetic_order": "none"}, "run_times": {"this_property": ["Our DFT code, r²SCAN single point with Bader charges (11 atoms, 243 k-points): 65 s on 4 vCPUs (Intel Xeon)."]}}